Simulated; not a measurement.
{"formula": "CaSnVO5", "space_group": "C2/c", "property": "lattice thermal conductivity", "of": {"temperature_K": 300}, "method": {"name": "harmonic phonons by finite displacements in r²SCAN+U", "program": "Our DFT code for the forces and phonopy 4.13 for the interpolation, with our own scripts for the force constants and sums", "known_error": "In our tests of r²SCAN, 11 of 136 crystals with a measured structure had an imaginary mode, and in 7 crystals whose lowest mode was at 20i to 73i cm⁻¹, VASP's lay within 9 cm⁻¹ of it."}, "notes": ["Wavevectors q are in the reciprocal axes of the conventional cell. After ≡ comes the shortest equivalent one.", "The values leave out spin–orbit coupling.", "The remaining notes are on the crystal's structure and ground state.", "r²SCAN+U can choose the wrong magnetic order, or give one to a crystal that really has none.", "A U can give moments to a compound with one d electron that really has none, as it does the metal SrVO₃, and VO₂, whose ions really pair."], "caution": "Some of these results are doubtful; see the notes after them.", "values": {"conductivity_W_per_m_K": null}, "structure": {"cell": {"a": 6.693, "b": 9.251, "c": 7.298, "beta": 112.14}, "sites": [["Ca", "4e", 0, 0.3305, 0.25], ["Sn", "4a", 0, 0, 0], ["V", "4e", 0, 0.6768, 0.25], ["O", "4e", 0, 0.0856, 0.25], ["O", "8f", 0.111, 0.2045, 0.6177], ["O", "8f", 0.1743, 0.4462, 0.9252]], "relaxed_in": "r²SCAN+U (U = 1 eV on V)", "starting_structure": "a calculated one from the Alexandria database"}, "ground_state": {"method": "r²SCAN+U", "program": "our DFT code", "energy_above_hull_meV_per_atom": 52, "magnetic_order": "antiferromagnetic"}, "notes_on_the_results": {"notes": ["No conductivity was calculated, since the Boltzmann equation needs every phonon to be real.", "There are imaginary modes at 2 of the 6 wavevectors that were calculated. The lowest calculated mode is 51i cm⁻¹ at the zone-boundary point q = (1, 0, 0) ≡ (0, 1, 0). It has 77% of its kinetic energy on Ca and 16% on O, and moves the atoms mostly along c. Ca moves furthest. So the crystal would distort at 0 K, unless zero-point motion prevents it. Heat can make such a structure stable, which harmonic phonons can't show."]}, "run_times": {"this_property": ["Our DFT code, r²SCAN+U single point, 123 runs (spin-polarised): from 14 s (16 atoms, 128 k-points) to 73 s (32 atoms, 64 k-points) on 16 vCPUs (AMD EPYC), summing to 1.7 h.", "Our DFT code, PBEsol+U single point, 4 runs (16 atoms, spin-polarised): from 13 s (24 k-points, light settings) to 20 s (48 k-points) on 4 vCPUs (AMD EPYC), summing to 67 s.", "Our DFT code, PBEsol+U single point (16 atoms, 192 k-points, spin-polarised): 19 s on 16 vCPUs (AMD EPYC).", "Our DFT code, PBEsol+U search for the lowest filling of the orbitals, 2 runs (16 atoms, 18 k-points, spin-polarised, light settings): 14 to 27 s each on 4 vCPUs (AMD EPYC).", "Our DFT code, PBEsol+U relaxation (16 atoms, 48 k-points, spin-polarised, 6 steps): 14 s on 16 vCPUs (AMD EPYC).", "Our DFT code, PBEsol+U single point with band energies, 3 runs (16 atoms, 192 k-points, spin-polarised): from 20 s (bands at 15 k-points) to 34 s (bands at 117 k-points) on 16 vCPUs (AMD EPYC), summing to 75 s.", "Our DFT code, PBEsol+U DFPT permittivity and Born charges with their ground state (16 atoms, 120 k-points, further k-points of its own for the field's response, spin-polarised): 65 s on 16 vCPUs (AMD EPYC).", "phonopy, phonon spectrum and thermal properties from given force constants (16 atoms): 5 s on 4 vCPUs (AMD EPYC).", "phonopy, phonon density of states from given force constants (16 atoms): 3 s on 4 vCPUs (AMD EPYC).", "Together these used 29 vCPU-hours."]}}